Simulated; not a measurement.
{"formula": "LiBiNiF6", "space_group": "P4_2nm", "property": "band gap", "method": {"name": "HSE06, without phonons or spin–orbit coupling, but for the values that name the coupling", "program": "dft", "known_error": "In our tests on 44 magnetic insulators of 3d metals, HSE06 missed the measured gap, mostly an edge of absorption, by 0.7 eV on average, and was usually too wide."}, "notes": ["Whether the gap is direct is judged in the zone of the magnetic cell, which is twice as large as the crystal's primitive cell and folds its bands.", "Excitations within a partly filled d shell can absorb light far below this gap.", "That is with the moments along c, and is only an estimate, since a magnet's band edges may be other states in the two methods.", "The remaining notes are on the crystal's structure and ground state.", "r²SCAN+U can choose the wrong magnetic order, or give one to a crystal that really has none."], "caution": "The crystal's structure or ground state is in some doubt; see the notes after the results.", "values": {"band_gap_eV": 5.78, "gap_type": "indirect", "least_direct_gap_eV": 5.83, "band_gap_with_spin_orbit_eV": 5.24, "sizes_of_the_largest_moments_within_atomic_spheres_μB": {"Ni": 1.76}}, "structure": {"cell": {"a": 4.931, "c": 9.722}, "sites": [["Li", "2a", 0, 0, 0], ["Bi", "2a", 0, 0, 0.3349], ["Ni", "2a", 0, 0, 0.6697], ["F", "4c", 0.1773, 0.1773, 0.8332], ["F", "4c", 0.2025, 0.2025, 0.5199], ["F", "4c", 0.2117, 0.2117, 0.1589]], "relaxed_in": "r²SCAN+U (U = 2.4 eV on Ni)", "starting_structure": "a calculated one from the Alexandria database"}, "ground_state": {"method": "r²SCAN+U", "program": "dft", "energy_above_hull_meV_per_atom": 69, "band_gap_eV": 4.71, "band_gap_with_spin_orbit_eV": 4.17, "magnetic_order": "antiferromagnetic", "kind_of_order_is_decided_in_this_method": false}, "notes_on_the_results": {"notes": ["The gap with spin–orbit coupling is HSE06's, less the 0.54 eV that the coupling takes from the gap in r²SCAN+U on this structure.", "The remaining notes are on the crystal's structure and ground state.", "The magnetic order is undecided, since the lowest states are too close to rank with confidence.", "The ground state's band edges weren't searched for again with spin–orbit coupling, so its gap with that may be too wide."]}, "run_times": {"this_property": ["HSE06 single point with band energies (36 atoms, 12 k-points, bands at 7 k-points, spin-polarised): 3.5 min on 16 vCPUs (Intel Xeon)."]}}